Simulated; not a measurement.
{"formula": "Ti2CS", "space_group": "P6_3/mmc", "property": "relaxed structure and ground state", "method": {"name": "r²SCAN+D3", "program": "dft", "in_general": "The crystal is relaxed with density functional theory in a plane-wave PAW code, using r²SCAN+D3, with spin. That is r²SCAN, a meta-GGA functional, with the D3(BJ) correction for dispersion forces. DFT starts from a learned potential's guess (PET-MAD or PET-OMat) where that lies near the starting structure, and from the starting structure too where the guess goes far. A few collinear magnetic orders are tried wherever a moment survives, and the relaxation keeps the starting symmetry unless such an order lowers it. All this is at 0 K, for perfectly ordered crystals, without zero-point energy, spin–orbit coupling or a Hubbard U. D3 adds an attraction between pairs of atoms, whose strength goes by their elements and their numbers of neighbours. It is used with Becke–Johnson damping and without its three-body term. D4 has one, but its pair terms differ too, since they depend on charges and have other fitted numbers. In the binding between layers, chains or molecules, that difference outweighed the triples in about half of 38 crystals that we compared. For some elements the pairs' strength can change abruptly with the number of neighbours, which put steps of up to 75 meV per atom in the energies of their measured crystals as we scaled the cells. Such steps turned up with Cr, Mn, Fe, Co, Ni, Ge, Mo, Tc, Ru, Pd, In, Sn, W, Re, Tl and Pb, though seldom with some of them."}, "values": {"volume_Å3_per_atom": 12.26, "density_g_per_cm3": 4.73, "formation_energy_eV_per_atom": -1.471, "band_gap_eV": 0.0, "magnetic_order": "none"}, "structure": {"cell": {"a": 3.185, "c": 11.165}, "sites": [["Ti", "4f", "1/3", "2/3", 0.5993], ["C", "2a", 0, 0, 0], ["S", "2c", "1/3", "2/3", 0.25]], "relaxed_in": "r²SCAN+D3", "starting_structure": "a measured one from the Crystallography Open Database", "before_relaxation": {"space_group": "P6_3/mmc", "cell": {"a": 3.21, "c": 11.2}, "sites": [["Ti", "4f", "1/3", "2/3", 0.599], ["C", "2a", 0, 0, 0], ["S", "2c", "1/3", "2/3", 0.25]]}}, "measured": ["Measured at an unlisted temperature: a = 3.210 Å and c = 11.200 Å (Wyckoff, Crystal Structures, volume 1, 1963; COD 9008971). The relaxed volume is 1.9% smaller. In the measured cell, the relaxed fractional coordinates put every atom within 0.01 Å of its measured place."], "notes_on_the_results": {"notes": ["Relaxed Ti₂CS: space group P6_3/mmc, 8 atoms in the primitive cell, 12.26 Å³ per atom, 4.73 g/cm³", "Neighbours: Ti has 3 C at 2.15 Å, 3 S at 2.49 Å and 10 Ti (3 at 2.88, 6 at 3.18 and 1 at 3.36 Å) [TiC₃S₃ octahedron, angles 79 to 96°]. C has 6 Ti at 2.15 Å. S has 6 Ti at 2.49 Å.", "Formation energy: −1.471 eV per atom, from ω-Ti (space group P6/mmm; r²SCAN+D3 puts this form 22 meV per atom lower than hcp Ti), graphite (space group P6_3/mmc) and orthorhombic S₈ (space group Fddd).", "Magnetism: no moments. No lower state came from starting with parallel spins.", "Band gap (r²SCAN+D3): none, so it is a metal. Its electrons could fill whole bands, but these overlap the next by at least 0.99 eV. The density of states at the Fermi level, averaged over about 0.1 eV, is 0.23 per eV per atom."]}, "run_times": {"this_calculation": ["r²SCAN+D3 single point, 5 runs (8 atoms): from 5 s (484 k-points, light settings) to 27 s (484 k-points, spin-polarised, light settings) on 4 vCPUs (Intel Xeon), summing to 62 s.", "r²SCAN+D3 relaxation (8 atoms, 576 k-points, 6 steps): 45 s on 4 vCPUs (Intel Xeon).", "r²SCAN+D3 single point with band energies (8 atoms, 576 k-points, bands at 204 k-points): 17 s on 4 vCPUs (Intel Xeon).", "s-dftd3, D3 dispersion energies at several volumes (8 atoms): 1 s on 4 vCPUs (Intel Xeon).", "Together these used 8.3 vCPU-minutes."]}}